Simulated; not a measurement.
{"formula": "YZnSi", "space_group": "P-6m2", "property": "plasma frequency and Fermi velocity", "method": {"name": "r²SCAN", "program": "The DFT code and BoltzTraP2 26.3.1", "known_error": "In our tests on 28 metals, its plasma frequencies missed the measured ones by 13% in the median and were mostly too high, most of all in the magnets Fe and FeSn, at 1.7 and 2.6 times the measured."}, "notes": ["BoltzTraP2 interpolated the bands from 270 irreducible k-points. The sums over the Fermi surface are at 300 K, without spin–orbit coupling. The plasma frequency is Drude's, unscreened. All electrons are taken to have one mean free path λ, which isn't calculated. Correlations that make electrons heavier are left out."], "structure": {"cell": {"a": 4.083, "c": 4.07}, "sites": [["Y", "1a", 0, 0, 0], ["Zn", "1d", "1/3", "2/3", 0.5], ["Si", "1f", "2/3", "1/3", 0.5]], "relaxed_in": "r²SCAN", "starting_structure": "a calculated one from the Materials Project"}, "values": {"plasma_frequency_eV": 4.48, "rms_fermi_velocity_1e5_m_per_s": 6.18, "resistivity_times_mean_free_path_1e-16_ohm_m2": 15.6, "lowest_plasma_frequency_eV": 4.03, "highest_plasma_frequency_eV": 4.68, "resistivity_times_mean_free_path_along_best_axis_1e-16_ohm_m2": 14.9, "resistivity_times_mean_free_path_along_worst_axis_1e-16_ohm_m2": 17.2}, "ground_state": {"method": "r²SCAN", "program": "dft", "energy_above_hull_meV_per_atom": 0, "magnetic_order": "none"}, "notes_on_the_results": {"notes": ["The plasma frequency is 4.68 eV in the ab plane and 4.03 along c, with a root mean square of 4.48. On their own k-mesh, these sums have 0.39 states per eV and atom at the Fermi level.", "The resistivity times λ is 14.9 × 10⁻¹⁶ Ω m² in the ab plane and 17.2 along c, with a harmonic mean of 15.6."]}, "run_times": {"this_property": ["r²SCAN single point with band energies, 3 runs (3 atoms, 10×10×10 k-mesh): from 8 s (bands at 133 k-points) to 10 s (bands at 320 k-points) on 4 vCPUs (AMD EPYC), summing to 28 s.", "BoltzTraP2, band interpolation and Boltzmann transport, 2 runs (3 atoms, 3 bands): 6 s (133 irreducible k-points) and 6 s (270 irreducible k-points) on 4 vCPUs (Intel Xeon).", "Together these used 2.7 vCPU-minutes."]}}